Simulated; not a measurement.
{"formula": "RuO2", "space_group": "P4_2/mnm", "property": "the optical frequencies, with the atoms that move in each", "method": {"name": "lattice dynamics at Γ, starting from the crystal as relaxed in HSEsol", "program": "our DFT code", "run_in": "HSEsol", "as_run": ["Our DFT code calculated the vibrations at Γ by perturbation theory in HSEsol, for the relaxed crystal, in its magnetic order. The force constants come from a coarser k-mesh than usual, on which soft polar vibrations come out too soft."], "in_general": "The harmonic frequencies at the zone centre of the primitive cell are calculated in the ground state's own method and magnetic order, for a metal or an insulator. They leave out the longitudinal shift, anharmonicity and the rest of the zone, so they can't show that a crystal is stable. Against 15 or more crystals' measurements, r²SCAN's and HSE06's highest frequency was typically 2 or 3% off, more if soft. Our DFT code gives the force constants, or VASP the forces on displaced atoms, from which our own scripts take them. The scripts impose the crystal's symmetry and the acoustic sum rule, and find the modes."}, "notes": ["Our DFT code calculated the vibrations at Γ by perturbation theory in HSEsol, for the relaxed crystal, in its magnetic order. The force constants come from a coarser k-mesh than usual, on which soft polar vibrations come out too soft."], "structure": {"cell": {"a": 4.46, "c": 3.079}, "sites": [["Ru", "2a", 0, 0, 0], ["O", "4f", 0.3044, 0.3044, 0]], "relaxed_in": "HSEsol", "starting_structure": "a measured one from the Crystallography Open Database"}, "values": {"lowest_optical_vibration_at_Γ_in_cm⁻¹": 183, "highest_vibration_at_Γ_without_the_longitudinal_shift_in_cm⁻¹": 810}, "notes_on_the_results": {"notes": ["Optical vibrations at Γ in cm⁻¹, each with the element that has the largest share of its kinetic energy: 183 (93% Ru), 184 (100% O), 318 (×2, 98% Ru), 390 (×2, 86% O), 411 (100% O), 510 (76% O), 575 (×2, 100% O), 603 (93% O), 667 (×2, 88% O), 737 (100% O), 810 (100% O).", "Each element's frequency in cm⁻¹, if one of its atoms moved in every primitive cell, all in step, with the other atoms held, as a root mean square over sites and directions: Ru 279 and O 551. That leaves out the forces between an atom and its own copies, the nearest 3.1 Å away, so an atom that moved alone could be far faster. The root mean square of all the frequencies at Γ, with the three acoustic ones as zero, is 478 cm⁻¹."]}, "run_times": {"this_calculation": ["Our DFT code, HSEsol DFPT Γ-point phonons with their ground state (6 atoms, 175 k-points, spin-polarised): 7.2 min on 16 vCPUs (AMD EPYC)."]}}